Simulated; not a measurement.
{"formula": "SrIr", "space_group": "Cmcm", "property": "Bader charges", "method": {"name": "r²SCAN, with Bader's analysis of the density", "program": "our DFT code", "known_error": "In our tests on over 100 crystals, our DFT code's and VASP's mean charges of an element differed by 0.01 e in the median, and by about 0.3 e at most, in perchlorates, where our DFT code's match a calculation with all the electrons."}, "notes": ["A Bader charge is not an oxidation state: in a salt it's usually smaller, and in an alloy it also counts how the atoms share the space.", "Our own script averages the atoms' charges, and gives any maximum of the density on a bond between two like atoms of a non-metal or metalloid to those atoms.", "Electrons between the atoms, as in an electride, count as an atom's unless the density has a maximum there.", "The values leave out spin–orbit coupling."], "caution": "The crystal's structure or ground state is in some doubt; see the notes after the results.", "values": {"mean_charges_e": {"Sr": 1.33, "Ir": -1.33}, "mean_basin_volumes_Å3": {"Sr": 21.2, "Ir": 34.7}}, "structure": {"cell": {"a": 4.799, "b": 10.291, "c": 4.523}, "sites": [["Sr", "4c", 0, 0.1462, 0.25], ["Ir", "4c", 0, 0.4618, 0.25]], "relaxed_in": "r²SCAN", "starting_structure": "a calculated one, made by putting other elements into a structure from the Materials Project or the Crystallography Open Database and relaxing it with the learned potential PET-OMat"}, "ground_state": {"method": "r²SCAN", "program": "our DFT code", "energy_above_hull_meV_per_atom": 27, "magnetic_order": "none"}, "notes_on_the_results": {"notes": ["The remaining notes are on the crystal's structure and ground state.", "The crystal lies 27 meV per atom above another structure of this formula, one built by analogy with a form of CaIr, in space group P6_3/mmc."]}, "run_times": {"this_property": ["Our DFT code, r²SCAN single point with Bader charges (4 atoms, 2,000 k-points): 28 s on 4 vCPUs (AMD EPYC)."]}}